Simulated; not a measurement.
{"series": "Metals through monolayer 1H-TaS₂ with two S vacancies, one in each face and as close as they can be", "what_changes": "the metal", "about": "These values are gathered from the members' own records, and the series may have further members that aren't given here. A pair of members is compared in the methods that have both. The methods disagree on it if two put it in opposite orders, each by more than any stated margin, and it's otherwise too close to tell if one is within that margin. Signs are counted likewise. A percentage is null where the mean size is within the margin. Agreement between methods doesn't show that they're right.", "quantities": [{"quantity": "the barrier for one neutral atom to pass through, from where it lands on the upper face (0 where it falls into the opening; a low one can hide a deep trap, as it leaves out the energy to get away), in eV", "methods_and_checks": ["Plane-wave PAW DFT in our DFT code, on a neutral, free-standing sheet. r²SCAN+rVV10 (in TaS₂ and NbS₂, rev-vdW-DF2) relaxed the minima and paths, which the learned potential PET-MAD-S 1.6 proposed, and the other functionals are single points at its structures. The barriers are unchecked, as we found no measured one for a metal's passage through a known opening. Against related measurements, mostly on supported sheets or bulk crystals, r²SCAN+rVV10 missed two of our marks. Taking a top under the free atom's energy plus 0.3 eV as passable, it gave 4 of 5 reported outcomes (3 of them inferred with DFT's help), but not the only one that was blocked, Au at bilayer silica. For K on graphene it gave a binding 46% (0.46 eV) stronger, and a height just over 7% lower, than those on graphite, against marks of 25% and 7%. It met our marks on 6 bond lengths in graphene's holes (1.2% off on average; 4 are EXAFS fits of N-doped carbon powders) and on adatoms' sites and magnetism (5 of 6 right, but not Co's site). The search can miss a lower path or minimum. A second one, with other random starts and twice the effort, moved 5 of 58 random cases' barriers by over 0.1 eV: one down by 0.4 eV (53%), and four up by 8 to 14%. Another learned potential led DFT to a barrier over 0.1 eV lower in 2 of 27 (by 4 to 5%), and to such a deeper minimum in 1 of 28 (by 7% of its binding). Cells about twice as large moved 10 barriers by 0.05 eV on average (1.5% of their mean, but 45% of the smallest), and their binding energies by up to 7%, though the cases that depend most on the k-mesh weren't among them. In 4 cases VASP, on the same structures, differed by up to 0.02 eV in the barrier (at most 8%) and up to 0.13 eV in the binding energy (29% of that one)."], "members": [{"member": "Li", "note": "In rev-vdW-DF2 the cell's moment is 1 μB at the upper landing and 0 at the top, so the barrier assumes that the spin changes freely on the way.", "rev-vdW-DF2": 2.83, "r²SCAN+rVV10": 2.95, "RPBE": 2.81}, {"member": "Na", "rev-vdW-DF2": 3.24, "r²SCAN+rVV10": 3.37, "RPBE": 3.23}, {"member": "Mg", "rev-vdW-DF2": 2.29, "r²SCAN+rVV10": 2.33, "RPBE": 2.13}, {"member": "Al", "rev-vdW-DF2": 1.99, "r²SCAN+rVV10": 2.15, "RPBE": 1.9}, {"member": "K", "rev-vdW-DF2": 4.34, "r²SCAN+rVV10": 4.45, "RPBE": 4.6}, {"member": "Ca", "note": "A trap lies on the path, out of which the atom has to climb about 3.6 eV in rev-vdW-DF2, more than the barrier from above.", "rev-vdW-DF2": 3.12, "r²SCAN+rVV10": 3.28, "RPBE": 3.19}, {"member": "Sc", "rev-vdW-DF2": 2.81, "r²SCAN+rVV10": 2.87, "RPBE": 2.69}, {"member": "Ti", "rev-vdW-DF2": 2.83, "r²SCAN+rVV10": 3.03, "RPBE": 3.09}, {"member": "V", "note": "In rev-vdW-DF2 the cell's moment is 2 μB at the upper landing and 0 at the top, so the barrier assumes that the spin changes freely on the way.", "rev-vdW-DF2": 2.01, "r²SCAN+rVV10": 2.48, "RPBE": 2.31}, {"member": "Cr", "rev-vdW-DF2": 1.93, "r²SCAN+rVV10": 2.47, "RPBE": 2.28}, {"member": "Mn", "note": "In rev-vdW-DF2 the cell's moment is 4 μB at the upper landing and 2 at the top, so the barrier assumes that the spin changes freely on the way.", "rev-vdW-DF2": 1.82, "r²SCAN+rVV10": 2.4, "RPBE": 2.14}, {"member": "Fe", "note": "In rev-vdW-DF2 the cell's moment is 0 μB at the upper landing and 1 at the top, so the barrier assumes that the spin changes freely on the way.", "rev-vdW-DF2": 1.76, "r²SCAN+rVV10": 1.6, "RPBE": 1.84}, {"member": "Ni", "rev-vdW-DF2": 0.85, "r²SCAN+rVV10": 0.81, "RPBE": 1.06}, {"member": "Cu", "rev-vdW-DF2": 0.9, "r²SCAN+rVV10": 0.89, "RPBE": 1.21}, {"member": "Zn", "rev-vdW-DF2": 1.44, "r²SCAN+rVV10": 1.27, "RPBE": 1.75}, {"member": "Ga", "rev-vdW-DF2": 1.21, "r²SCAN+rVV10": 0.9, "RPBE": 1.55}, {"member": "Sr", "rev-vdW-DF2": 3.8, "r²SCAN+rVV10": 3.98, "RPBE": 3.99}, {"member": "Y", "rev-vdW-DF2": 2.62, "r²SCAN+rVV10": 2.66, "RPBE": 2.49}, {"member": "Zr", "rev-vdW-DF2": 2.58, "r²SCAN+rVV10": 2.67, "RPBE": 2.67}, {"member": "Nb", "rev-vdW-DF2": 2.57, "r²SCAN+rVV10": 2.73, "RPBE": 2.81}, {"member": "Mo", "rev-vdW-DF2": 2.26, "r²SCAN+rVV10": 2.56, "RPBE": 2.51}, {"member": "Ru", "rev-vdW-DF2": 2.09, "r²SCAN+rVV10": 2.19, "RPBE": 2.29}, {"member": "Rh", "note": "In rev-vdW-DF2 the opening holds the atom 2.3 eV more tightly than the perfect sheet does, so getting away costs more than passing.", "rev-vdW-DF2": 1.56, "r²SCAN+rVV10": 1.68, "RPBE": 1.78}, {"member": "Pd", "note": "In rev-vdW-DF2 the opening holds the atom 1.6 eV more tightly than the perfect sheet does, so getting away costs more than passing.", "rev-vdW-DF2": 1.25, "r²SCAN+rVV10": 1.27, "RPBE": 1.48}, {"member": "Ag", "note": "In rev-vdW-DF2 the cell's moment is 1 μB at the upper landing and 0 at the top, so the barrier assumes that the spin changes freely on the way.", "rev-vdW-DF2": 1.68, "r²SCAN+rVV10": 1.75, "RPBE": 2.12}, {"member": "Cd", "rev-vdW-DF2": 2.34, "r²SCAN+rVV10": 2.31, "RPBE": 2.78}, {"member": "In", "note": "In rev-vdW-DF2 the cell's moment is 2 μB at the upper landing and 0 at the top, so the barrier assumes that the spin changes freely on the way.", "rev-vdW-DF2": 2.37, "r²SCAN+rVV10": 2.24, "RPBE": 2.79}, {"member": "Sn", "rev-vdW-DF2": 2.15, "r²SCAN+rVV10": 2.0, "RPBE": 2.49}, {"member": "Sb", "rev-vdW-DF2": 1.03, "r²SCAN+rVV10": 0.76, "RPBE": 1.38}, {"member": "Cs", "rev-vdW-DF2": 5.18, "r²SCAN+rVV10": 5.26, "RPBE": 5.64}, {"member": "Hf", "rev-vdW-DF2": 2.22, "r²SCAN+rVV10": 2.21, "RPBE": 2.41}, {"member": "W", "rev-vdW-DF2": 2.31, "r²SCAN+rVV10": 2.58, "RPBE": 2.51}, {"member": "Re", "rev-vdW-DF2": 2.36, "r²SCAN+rVV10": 2.46, "RPBE": 2.59}, {"member": "Ir", "note": "In rev-vdW-DF2 the opening holds the atom 2.8 eV more tightly than the perfect sheet does, so getting away costs more than passing.", "rev-vdW-DF2": 1.52, "r²SCAN+rVV10": 1.6, "RPBE": 1.71}, {"member": "Pt", "note": "In rev-vdW-DF2 the opening holds the atom 3.1 eV more tightly than the perfect sheet does, so getting away costs more than passing.", "rev-vdW-DF2": 1.07, "r²SCAN+rVV10": 1.02, "RPBE": 1.25}, {"member": "Au", "note": "In rev-vdW-DF2 the opening holds the atom 2.3 eV more tightly than the perfect sheet does, so getting away costs more than passing.", "rev-vdW-DF2": 1.13, "r²SCAN+rVV10": 1.04, "RPBE": 1.36}, {"member": "Pb", "rev-vdW-DF2": 2.79, "r²SCAN+rVV10": 2.73, "RPBE": 2.98}, {"member": "Bi", "rev-vdW-DF2": 2.07, "r²SCAN+rVV10": 1.84, "RPBE": 2.45}]}, {"quantity": "the atom's binding energy in the deepest minimum that was found at the opening with the sheet's atoms in their places, from the free atom (positive where it binds), in eV", "methods_and_checks": ["Plane-wave PAW DFT in our DFT code, on a neutral, free-standing sheet. r²SCAN+rVV10 (in TaS₂ and NbS₂, rev-vdW-DF2) relaxed the minima and paths, which the learned potential PET-MAD-S 1.6 proposed, and the other functionals are single points at its structures. The barriers are unchecked, as we found no measured one for a metal's passage through a known opening. Against related measurements, mostly on supported sheets or bulk crystals, r²SCAN+rVV10 missed two of our marks. Taking a top under the free atom's energy plus 0.3 eV as passable, it gave 4 of 5 reported outcomes (3 of them inferred with DFT's help), but not the only one that was blocked, Au at bilayer silica. For K on graphene it gave a binding 46% (0.46 eV) stronger, and a height just over 7% lower, than those on graphite, against marks of 25% and 7%. It met our marks on 6 bond lengths in graphene's holes (1.2% off on average; 4 are EXAFS fits of N-doped carbon powders) and on adatoms' sites and magnetism (5 of 6 right, but not Co's site). The search can miss a lower path or minimum. A second one, with other random starts and twice the effort, moved 5 of 58 random cases' barriers by over 0.1 eV: one down by 0.4 eV (53%), and four up by 8 to 14%. Another learned potential led DFT to a barrier over 0.1 eV lower in 2 of 27 (by 4 to 5%), and to such a deeper minimum in 1 of 28 (by 7% of its binding). Cells about twice as large moved 10 barriers by 0.05 eV on average (1.5% of their mean, but 45% of the smallest), and their binding energies by up to 7%, though the cases that depend most on the k-mesh weren't among them. In 4 cases VASP, on the same structures, differed by up to 0.02 eV in the barrier (at most 8%) and up to 0.13 eV in the binding energy (29% of that one)."], "members": [{"member": "Li", "note": "In rev-vdW-DF2 a minimum with an atom of the sheet out of its place lies 0.62 eV deeper. In rev-vdW-DF2 a minimum away from the opening lies 0.39 eV deeper.", "rev-vdW-DF2": 3.04, "r²SCAN+rVV10": 3.21, "RPBE": 2.77}, {"member": "Na", "rev-vdW-DF2": 2.65, "r²SCAN+rVV10": 2.95, "RPBE": 2.42}, {"member": "Mg", "rev-vdW-DF2": 2.4, "r²SCAN+rVV10": 2.75, "RPBE": 2.02}, {"member": "Al", "rev-vdW-DF2": 3.71, "r²SCAN+rVV10": 3.93, "RPBE": 3.21}, {"member": "K", "note": "In rev-vdW-DF2 a minimum with an atom of the sheet out of its place lies 0.33 eV deeper.", "rev-vdW-DF2": 3.12, "r²SCAN+rVV10": 3.37, "RPBE": 2.79}, {"member": "Ca", "note": "In rev-vdW-DF2 a minimum with an atom of the sheet out of its place lies 0.42 eV deeper.", "rev-vdW-DF2": 4.36, "r²SCAN+rVV10": 4.85, "RPBE": 3.84}, {"member": "Sc", "rev-vdW-DF2": 5.96, "r²SCAN+rVV10": 6.06, "RPBE": 5.3}, {"member": "Ti", "rev-vdW-DF2": 6.12, "r²SCAN+rVV10": 5.64, "RPBE": 5.4}, {"member": "V", "rev-vdW-DF2": 5.06, "r²SCAN+rVV10": 4.74, "RPBE": 4.34}, {"member": "Cr", "rev-vdW-DF2": 3.31, "r²SCAN+rVV10": 3.18, "RPBE": 2.66}, {"member": "Mn", "rev-vdW-DF2": 3.49, "r²SCAN+rVV10": 3.57, "RPBE": 2.92}, {"member": "Fe", "rev-vdW-DF2": 4.92, "r²SCAN+rVV10": 4.11, "RPBE": 3.87}, {"member": "Ni", "rev-vdW-DF2": 5.07, "r²SCAN+rVV10": 4.81, "RPBE": 4.19}, {"member": "Cu", "rev-vdW-DF2": 3.47, "r²SCAN+rVV10": 3.9, "RPBE": 2.89}, {"member": "Zn", "rev-vdW-DF2": 1.43, "r²SCAN+rVV10": 1.75, "RPBE": 0.96}, {"member": "Ga", "rev-vdW-DF2": 2.92, "r²SCAN+rVV10": 3.04, "RPBE": 2.31}, {"member": "Sr", "note": "In rev-vdW-DF2 a minimum with an atom of the sheet out of its place lies 0.42 eV deeper.", "rev-vdW-DF2": 4.45, "r²SCAN+rVV10": 5.02, "RPBE": 3.91}, {"member": "Y", "note": "In rev-vdW-DF2 a minimum with an atom of the sheet out of its place lies 0.4 eV deeper.", "rev-vdW-DF2": 6.38, "r²SCAN+rVV10": 6.55, "RPBE": 5.66}, {"member": "Zr", "rev-vdW-DF2": 7.28, "r²SCAN+rVV10": 6.93, "RPBE": 6.42}, {"member": "Nb", "note": "In rev-vdW-DF2 a minimum with an atom of the sheet out of its place lies 0.09 eV deeper.", "rev-vdW-DF2": 6.86, "r²SCAN+rVV10": 6.29, "RPBE": 5.8}, {"member": "Mo", "rev-vdW-DF2": 5.66, "r²SCAN+rVV10": 4.92, "RPBE": 4.5}, {"member": "Ru", "rev-vdW-DF2": 7.36, "r²SCAN+rVV10": 6.96, "RPBE": 6.07}, {"member": "Rh", "rev-vdW-DF2": 6.95, "r²SCAN+rVV10": 6.7, "RPBE": 5.72}, {"member": "Pd", "rev-vdW-DF2": 4.78, "r²SCAN+rVV10": 5.18, "RPBE": 3.73}, {"member": "Ag", "rev-vdW-DF2": 2.88, "r²SCAN+rVV10": 3.26, "RPBE": 2.15}, {"member": "Cd", "rev-vdW-DF2": 1.38, "r²SCAN+rVV10": 1.75, "RPBE": 0.79}, {"member": "In", "rev-vdW-DF2": 2.92, "r²SCAN+rVV10": 3.02, "RPBE": 2.31}, {"member": "Sn", "rev-vdW-DF2": 3.93, "r²SCAN+rVV10": 3.86, "RPBE": 3.14}, {"member": "Sb", "rev-vdW-DF2": 3.32, "r²SCAN+rVV10": 3.06, "RPBE": 2.35}, {"member": "Cs", "rev-vdW-DF2": 3.43, "r²SCAN+rVV10": 3.71, "RPBE": 2.96}, {"member": "Hf", "rev-vdW-DF2": 7.05, "r²SCAN+rVV10": 7.17, "RPBE": 6.24}, {"member": "Ta", "rev-vdW-DF2": 7.48, "r²SCAN+rVV10": 7.46, "RPBE": 6.55}, {"member": "W", "rev-vdW-DF2": 7.04, "r²SCAN+rVV10": 6.53, "RPBE": 5.85}, {"member": "Re", "rev-vdW-DF2": 6.95, "r²SCAN+rVV10": 6.77, "RPBE": 5.7}, {"member": "Ir", "rev-vdW-DF2": 8.5, "r²SCAN+rVV10": 8.38, "RPBE": 7.18}, {"member": "Pt", "rev-vdW-DF2": 7.15, "r²SCAN+rVV10": 7.37, "RPBE": 5.94}, {"member": "Au", "rev-vdW-DF2": 4.06, "r²SCAN+rVV10": 4.42, "RPBE": 3.01}, {"member": "Pb", "note": "In rev-vdW-DF2 a minimum with an atom of the sheet out of its place lies 0.4 eV deeper.", "rev-vdW-DF2": 3.96, "r²SCAN+rVV10": 3.89, "RPBE": 3.14}, {"member": "Bi", "rev-vdW-DF2": 3.32, "r²SCAN+rVV10": 2.94, "RPBE": 2.32}], "agreement": {"margin": 0.1, "all methods": {"on_each_member's_sign": {"agree": 39, "disagree": 0}, "on_each_pair's_order": {"agree": 660, "disagree": 37, "too_close_to_tell": 44}}, "r²SCAN+rVV10 against rev-vdW-DF2": {"on_each_member's_sign": {"agree": 39, "disagree": 0}, "on_each_pair's_order": {"agree": 673, "disagree": 23, "too_close_to_tell": 45}, "mean_difference": -0.00308, "mean_absolute_difference_as_percent_of_the_mean_size": 6.4, "mean_absolute_difference_in_changes_between_members_as_percent_of_their_mean_size": 18.9}, "RPBE against rev-vdW-DF2": {"on_each_member's_sign": {"agree": 39, "disagree": 0}, "on_each_pair's_order": {"agree": 684, "disagree": 14, "too_close_to_tell": 43}, "mean_difference": -0.789, "mean_absolute_difference_as_percent_of_the_mean_size": 16.7, "mean_absolute_difference_in_changes_between_members_as_percent_of_their_mean_size": 16.1}}}]}